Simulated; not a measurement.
{"material": "CoAl(110) on Zr-ended Zr₂SnC(0001) (211 MAX structure)", "family": "metal films on conducting carbides and nitrides", "design": {"metal": "CoAl(110)", "substrate": "Zr2SnC(0001):Zr"}, "interface": "CoAl(110) on Zr-ended Zr₂SnC(0001) (211 MAX structure)", "metal_structure": "caesium chloride", "model": "A clean film on a clean face, at 0 K. It is strained to a common cell with at least six of its atoms to a layer, and never to a smaller one or a multiple of that, even where the two lattices match, so it usually meets the face at many different sites. The work of adhesion is the work to part them, or twice the metal's surface energy if that is less. The contact angle follows from it by the Young–Dupré equation.", "method": "r²SCAN+rVV10 with PAW at 450 eV, in the DFT code. The learned potential PET-MAD searched for the face's reconstruction and the film's placing, and DFT relaxed the lowest that it found, with the ceramic's lower half held and the film's outer layers rigid. There is no dipole correction. Each material's crystal and surface energy, and an insulator's band edges, were calculated once beforehand, and aren't among this design's timed runs.", "check_against_measurements": {"summary": "The work of adhesion was compared with published wetting, mostly read at second hand (Samsonov 1980, Xiao 1996, Nicholas 1998, Frage 2002, and others). Nearly all is of liquid drops, whose works were divided by 0.78, the median ratio of the liquids' measured tensions to the calculated surface energies. Only six pairs on these crystals were scored, too few for a verdict. Changes between Ag, Cu, Co and Ni on TiN were 0.89 J/m² off, against 1.68 for predicting none. The one change of substrate was 2.7 J/m² off, against a single doubtful angle for Co on ZrN, so the least change is supported only for a change of metal. On TiN and TiC, Ag, Cu, Co and Sn came out 0.5 to 1.2 J/m² too high. Pairs that reacted in the laboratory or were disputed were left out, though some are allowed here, such as Co on TiC. The angle was not scored, and the height is unchecked. Those six are all on the rock salt structure. Two that were found later, Cu on Mo₂C and Ag on Ti₂SnC, were missed by 0.1 and 0.2 J/m². The second was calculated to wet fully, so its value is just twice silver's surface energy. The other structures are unchecked, as are films of Sb, Bi and compounds.", "properties": {"work of adhesion": {"bar": "missed, with an error in a change of 1.30 J/m² where at most 0.45 was allowed, on 4 independent changes where 8 were needed", "least_change_taken_as_resolved": "1.5 J/m²"}}}, "warnings": ["This face's ending names its highest atoms, or an ionic crystal's highest cation, which needn't make up its whole outer plane.", "The film is perfectly ordered, and none of its elements is let gather at a face. Its contact angle is only formal."], "work_of_adhesion_J_per_m2": 4.26, "work_to_part_J_per_m2": 4.26, "work_to_part_before_sides_relax_J_per_m2": 4.41, "work_to_part_by_PET_MAD_J_per_m2": 3.72, "given_back_as_sides_relax_J_per_m2": {"film": 0.13, "ceramic": 0.02}, "contact_angle_degrees": 54, "metal_surface_energy_J_per_m2": 2.67, "ceramic_surface_energy_mean_of_both_faces_J_per_m2": 2.14, "first_layer_above_highest_ceramic_atom_angstrom": 2.41, "first_layer_to_nearest_ceramic_atom": {"Al–Sn": {"least_angstrom": 7.51, "mean_angstrom": 7.55, "film_atoms": 6, "film_atoms_near_the_least": 6, "near_means_within_angstrom": 0.35}, "Al–Zr": {"least_angstrom": 2.89, "mean_angstrom": 2.93, "film_atoms": 6, "film_atoms_near_the_least": 6, "near_means_within_angstrom": 0.35}, "Al–C": {"least_angstrom": 3.72, "mean_angstrom": 3.87, "film_atoms": 6, "film_atoms_near_the_least": 5, "near_means_within_angstrom": 0.35}, "Co–Sn": {"least_angstrom": 7.4, "mean_angstrom": 7.43, "film_atoms": 6, "film_atoms_near_the_least": 6, "near_means_within_angstrom": 0.35}, "Co–Zr": {"least_angstrom": 2.51, "mean_angstrom": 2.61, "film_atoms": 6, "film_atoms_near_the_least": 6, "near_means_within_angstrom": 0.35}, "Co–C": {"least_angstrom": 3.77, "mean_angstrom": 3.95, "film_atoms": 6, "film_atoms_near_the_least": 5, "near_means_within_angstrom": 0.35}}, "in_the_top_angstrom_of_a_cell_of_the_bare_face": "1 Zr", "area_angstrom2": 68.7, "film_principal_strains": [0.0344, -0.0147], "angle_as_laid_between_film_shortest_in_plane_bond_and_face_shortest_repeat_degrees": 23.4, "k_mesh": [5, 2, 1], "crystals": ["Zr₂SnC is indexed in P63/mmc, with a = 3.366 Å, c = 14.620 Å, as DFT relaxed it. It started from the Materials Project's entry mp-4613, which PET-MAD relaxed first.", "CoAl is indexed in Pm-3m, with a = 2.818 Å, as DFT relaxed it. It started from the Materials Project's entry mp-284, which PET-MAD relaxed first."], "structure_relaxed_by_PET_MAD": {"cell_angstrom": [[-5.048, 2.915, 0.0], [-3.366, -11.658, 0.0], [0.0, 0.0, 31.836]], "elements": ["Sn", "Sn", "Sn", "Sn", "Sn", "Sn", "Sn", "Zr", "Zr", "Zr", "Zr", "Zr", "Zr", "Zr", "C", "C", "C", "C", "C", "C", "C", "Zr", "Zr", "Zr", "Zr", "Zr", "Zr", "Zr", "Sn", "Sn", "Sn", "Sn", "Sn", "Sn", "Sn", "Zr", "Zr", "Zr", "Zr", "Zr", "Zr", "Zr", "C", "C", "C", "C", "C", "C", "C", "Zr", "Zr", "Zr", "Zr", "Zr", "Zr", "Zr", "Al", "Al", "Al", "Al", "Al", "Al", "Co", "Co", "Co", "Co", "Co", "Co", "Al", "Al", "Al", "Al", "Al", "Al", "Co", "Co", "Co", "Co", "Co", "Co", "Al", "Al", "Al", "Al", "Al", "Al", "Co", "Co", "Co", "Co", "Co", "Co", "Al", "Al", "Al", "Al", "Al", "Al", "Co", "Co", "Co", "Co", "Co", "Co"], "positions_angstrom": [[-3.366, -9.714, 5.5], [-6.731, -3.885, 5.5], [-5.049, -6.799, 5.5], [-5.049, -0.97, 5.5], [-3.366, -3.885, 5.5], [-6.731, -9.714, 5.5], [-1.683, -0.97, 5.5], [-6.731, -7.773, 8.073], [-5.048, -4.858, 8.073], [-3.365, -7.773, 8.073], [-3.365, -1.944, 8.073], [-1.683, -4.858, 8.073], [-1.683, 0.971, 8.073], [-5.048, 0.971, 8.073], [-5.048, -8.744, 9.316], [-3.366, -5.829, 9.316], [-6.731, -5.829, 9.316], [-1.683, -2.914, 9.316], [-5.048, -2.914, 9.316], [-0.0, 0.0, 9.316], [-3.366, 0.0, 9.316], [-3.366, -9.715, 10.563], [-6.731, -3.886, 10.563], [-5.048, -6.801, 10.563], [-5.048, -0.972, 10.563], [-3.366, -3.886, 10.563], [-3.366, 1.943, 10.563], [-1.683, -0.972, 10.563], [-6.723, -7.78, 12.987], [-5.037, -4.866, 12.988], [-3.358, -7.775, 12.986], [-3.353, -1.952, 12.988], [-1.676, -4.863, 12.986], [-1.674, 0.965, 12.987], [-5.043, 0.964, 12.986], [-3.364, -9.703, 15.421], [-6.721, -3.879, 15.421], [-5.051, -6.794, 15.426], [-5.039, -0.973, 15.421], [-3.367, -3.878, 15.429], [-3.367, 1.945, 15.419], [-1.684, -0.962, 15.428], [-5.053, -8.746, 16.649], [-3.366, -5.828, 16.64], [-6.724, -5.819, 16.659], [-1.68, -2.907, 16.636], [-5.039, -2.914, 16.667], [0.004, 0.014, 16.647], [-3.363, -0.004, 16.662], [-6.733, -7.782, 17.929], [-5.04, -4.859, 17.967], [-3.346, -7.754, 17.909], [-3.354, -1.945, 17.977], [-1.671, -4.85, 17.889], [-1.671, 0.988, 17.939], [-5.047, 0.958, 17.898], [-6.854, -11.028, 20.374], [-8.796, -14.443, 20.354], [-10.787, -17.823, 20.379], [-9.419, -9.542, 20.369], [-11.41, -12.936, 20.351], [-13.34, -16.354, 20.375], [-7.164, -8.626, 20.36], [-9.116, -12.007, 20.258], [-11.059, -15.373, 20.28], [-9.648, -7.097, 20.392], [-11.626, -10.514, 20.49], [-8.569, -16.878, 20.473], [-5.894, -9.318, 22.352], [-7.883, -12.705, 22.355], [-9.839, -16.106, 22.354], [-8.41, -7.866, 22.351], [-10.351, -11.281, 22.355], [-12.317, -14.675, 22.353], [-8.137, -10.295, 22.392], [-10.097, -13.69, 22.384], [-12.057, -17.087, 22.394], [-10.654, -8.828, 22.392], [-7.574, -15.151, 22.386], [-9.54, -18.557, 22.394], [-6.872, -11.02, 24.344], [-8.835, -14.421, 24.344], [-10.798, -17.821, 24.344], [-9.396, -9.563, 24.344], [-11.359, -12.963, 24.344], [-13.322, -16.364, 24.344], [-7.152, -8.591, 24.344], [-9.115, -11.992, 24.344], [-11.079, -15.392, 24.344], [-9.676, -7.134, 24.344], [-11.64, -10.534, 24.344], [-8.554, -16.849, 24.344], [-5.89, -9.32, 26.336], [-7.853, -12.72, 26.336], [-9.816, -16.121, 26.336], [-8.414, -7.863, 26.336], [-10.377, -11.263, 26.336], [-12.341, -14.664, 26.336], [-8.134, -10.292, 26.336], [-10.097, -13.692, 26.336], [-12.06, -17.092, 26.336], [-10.658, -8.834, 26.336], [-7.573, -15.149, 26.336], [-9.536, -18.55, 26.336]]}, "structure_relaxed_by_DFT": {"cell_angstrom": [[-5.048, 2.915, 0.0], [-3.366, -11.658, 0.0], [0.0, 0.0, 31.836]], "elements": ["Sn", "Sn", "Sn", "Sn", "Sn", "Sn", "Sn", "Zr", "Zr", "Zr", "Zr", "Zr", "Zr", "Zr", "C", "C", "C", "C", "C", "C", "C", "Zr", "Zr", "Zr", "Zr", "Zr", "Zr", "Zr", "Sn", "Sn", "Sn", "Sn", "Sn", "Sn", "Sn", "Zr", "Zr", "Zr", "Zr", "Zr", "Zr", "Zr", "C", "C", "C", "C", "C", "C", "C", "Zr", "Zr", "Zr", "Zr", "Zr", "Zr", "Zr", "Al", "Al", "Al", "Al", "Al", "Al", "Co", "Co", "Co", "Co", "Co", "Co", "Al", "Al", "Al", "Al", "Al", "Al", "Co", "Co", "Co", "Co", "Co", "Co", "Al", "Al", "Al", "Al", "Al", "Al", "Co", "Co", "Co", "Co", "Co", "Co", "Al", "Al", "Al", "Al", "Al", "Al", "Co", "Co", "Co", "Co", "Co", "Co"], "positions_angstrom": [[-3.366, -9.714, 5.5], [-6.731, -3.885, 5.5], [-5.049, -6.799, 5.5], [-5.049, -0.97, 5.5], [-3.366, -3.885, 5.5], [-6.731, -9.714, 5.5], [-1.683, -0.97, 5.5], [-6.731, -7.773, 8.073], [-5.048, -4.858, 8.073], [-3.365, -7.773, 8.073], [-3.365, -1.944, 8.073], [-1.683, -4.858, 8.073], [-1.683, 0.971, 8.073], [-5.048, 0.971, 8.073], [-5.048, -8.744, 9.316], [-3.366, -5.829, 9.316], [-6.731, -5.829, 9.316], [-1.683, -2.914, 9.316], [-5.048, -2.914, 9.316], [-0.0, 0.0, 9.316], [-3.366, 0.0, 9.316], [-3.366, -9.715, 10.563], [-6.731, -3.886, 10.563], [-5.048, -6.801, 10.563], [-5.048, -0.972, 10.563], [-3.366, -3.886, 10.563], [-3.366, 1.943, 10.563], [-1.683, -0.972, 10.563], [-6.734, -7.757, 12.978], [-5.048, -4.85, 12.976], [-3.376, -7.77, 12.978], [-3.367, -1.937, 12.976], [-1.698, -4.846, 12.977], [-1.689, 0.976, 12.978], [-5.054, 0.991, 12.978], [-3.367, -9.717, 15.405], [-6.723, -3.896, 15.394], [-5.054, -6.8, 15.409], [-5.035, -0.979, 15.392], [-3.372, -3.884, 15.407], [-3.364, 1.942, 15.402], [-1.688, -0.968, 15.409], [-5.047, -8.754, 16.638], [-3.36, -5.838, 16.618], [-6.731, -5.827, 16.648], [-1.674, -2.917, 16.614], [-5.056, -2.911, 16.654], [0.011, 0.002, 16.633], [-3.37, 0.0, 16.651], [-6.731, -7.79, 17.922], [-5.041, -4.865, 17.936], [-3.345, -7.754, 17.896], [-3.357, -1.947, 17.937], [-1.674, -4.856, 17.855], [-1.668, 0.977, 17.927], [-5.054, 0.946, 17.882], [-6.856, -11.023, 20.366], [-8.806, -14.44, 20.351], [-10.795, -17.827, 20.372], [-9.42, -9.546, 20.363], [-11.403, -12.939, 20.343], [-13.34, -16.355, 20.37], [-7.166, -8.627, 20.332], [-9.108, -12.01, 20.236], [-11.057, -15.381, 20.258], [-9.653, -7.1, 20.361], [-11.634, -10.514, 20.442], [-8.573, -16.876, 20.425], [-5.894, -9.318, 22.324], [-7.88, -12.706, 22.325], [-9.837, -16.107, 22.325], [-8.411, -7.865, 22.323], [-10.352, -11.279, 22.32], [-12.319, -14.674, 22.321], [-8.14, -10.299, 22.361], [-10.098, -13.689, 22.353], [-12.056, -17.081, 22.364], [-10.653, -8.824, 22.361], [-7.574, -15.15, 22.352], [-9.544, -18.561, 22.364], [-6.873, -11.019, 24.318], [-8.836, -14.42, 24.318], [-10.799, -17.82, 24.318], [-9.397, -9.562, 24.318], [-11.36, -12.962, 24.318], [-13.323, -16.363, 24.318], [-7.153, -8.59, 24.318], [-9.116, -11.991, 24.318], [-11.08, -15.391, 24.318], [-9.677, -7.133, 24.318], [-11.64, -10.533, 24.318], [-8.555, -16.848, 24.318], [-5.891, -9.319, 26.311], [-7.854, -12.719, 26.311], [-9.817, -16.12, 26.311], [-8.415, -7.862, 26.311], [-10.378, -11.262, 26.311], [-12.342, -14.662, 26.311], [-8.135, -10.291, 26.311], [-10.098, -13.691, 26.311], [-12.061, -17.091, 26.311], [-10.659, -8.833, 26.311], [-7.574, -15.148, 26.311], [-9.537, -18.549, 26.311]]}, "run_times": ["search of a film's placings with PET-MAD (104 atoms): 72 s on 16 vCPUs (AMD EPYC).", "r²SCAN+rVV10 relaxation of a slab, 5 runs (48 to 104 atoms): 22 to 161 s each on 16 vCPUs (AMD EPYC)."]}